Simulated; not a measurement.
{"formula": "Cu2Al2Se3S", "space_group": "C2", "property": "Seebeck coefficient against doping and temperature", "of": {"carriers": "holes"}, "method": {"name": "Boltzmann equation at a constant relaxation time, on HSE06's bands with spin–orbit coupling, as our own script fitted them to its levels and r²SCAN's", "program": "The DFT code and BoltzTraP2 26.3.1"}, "notes": ["BoltzTraP2 interpolated the bands from 304 k-points that symmetry leaves distinct, and misses further points near the edges by about 1 meV.", "Each mass is that of one parabolic band with as many holes and the same conductivity or Seebeck coefficient.", "The values without an axis are for grains of all orientations side by side. In so low a symmetry the axes are the conductivity's principal ones, which are found anew at each doping and temperature.", "While one sign of carrier conducts, the coefficient depends on how the relaxation time changes with energy, and not on its length. The second set of values has scattering in proportion to the density of states, which in doped crystals missed measurements by more, nearly always falling short, and sometimes had the wrong sign.", "Doping only moves the Fermi level in the static crystal's bands, which is crude at 10²¹ per cm³. Phonon drag and polarons are left out, and whether the crystal can be so doped or so heated isn't calculated.", "The remaining notes are on the crystal's structure and ground state.", "r²SCAN puts Cu's and Ag's filled d levels too high, so such a compound's gap is typically 0.6 to 1.1 eV too narrow, and can close."], "caution": "Some of these results are doubtful; see the notes after them.", "values": {"net_doping_per_cm3": [1e+18, 1e+19, 1e+20, 1e+21], "seebeck_coefficient_microvolt_per_K": {"300 K": [474, 283, 136, 75], "600 K": [634, 438, 260, 138], "900 K": [732, 535, 344, 182]}, "seebeck_coefficient_with_scattering_by_density_of_states_microvolt_per_K": {"300 K": [388, 197, 51, 11], "600 K": [507, 311, 132, 30], "900 K": [592, 395, 206, 65]}, "seebeck_coefficient_by_axis_microvolt_per_K": {"best conducting": {"300 K": [461, 270, 118, 65], "600 K": [606, 410, 233, 123], "900 K": [706, 509, 319, 168]}, "second": {"300 K": [490, 299, 147, 77], "600 K": [646, 450, 269, 139], "900 K": [738, 541, 348, 182]}, "third": {"300 K": [503, 314, 176, 87], "600 K": [687, 490, 307, 157], "900 K": [771, 574, 379, 201]}}, "conductivity_over_relaxation_time_1e18_per_ohm_m_s": {"300 K": [0.038, 0.37, 3.1, 23], "600 K": [0.028, 0.28, 2.6, 21], "900 K": [0.023, 0.22, 2.2, 19]}, "conductivity_over_relaxation_time_by_axis_1e18_per_ohm_m_s": {"best conducting": {"300 K": [0.07, 0.67, 5.1, 28], "600 K": [0.044, 0.43, 3.8, 25], "900 K": [0.03, 0.3, 2.9, 22]}, "second": {"300 K": [0.029, 0.29, 2.7, 21], "600 K": [0.024, 0.24, 2.3, 20], "900 K": [0.02, 0.2, 2.0, 17]}, "third": {"300 K": [0.016, 0.16, 1.6, 20], "600 K": [0.017, 0.17, 1.8, 19], "900 K": [0.017, 0.17, 1.7, 17]}}, "fermi_level_below_the_valence_band_top_eV": {"300 K": [-0.08, -0.01, 0.07, 0.22], "600 K": [-0.23, -0.11, 0.02, 0.19], "900 K": [-0.42, -0.25, -0.06, 0.15]}, "conductivity_mass_in_electron_masses": {"300 K": [0.74, 0.76, 0.9, 1.2], "600 K": [0.99, 1.0, 1.1, 1.3], "900 K": [1.3, 1.3, 1.3, 1.5]}, "seebeck_mass_in_electron_masses": {"300 K": [0.86, 0.89, 1.1, 2.6], "600 K": [1.5, 1.5, 1.7, 2.7], "900 K": [2.1, 2.1, 2.2, 2.7]}, "highest_power_factor_over_relaxation_time_1e10_W_per_m_K2_s": {"300 K": 13, "600 K": 41, "900 K": 62}, "doping_at_that_power_factor_per_cm3": {"300 K": 1e+21, "600 K": 1e+21, "900 K": 1e+21}, "seebeck_coefficient_at_that_power_factor_microvolt_per_K": {"300 K": 75, "600 K": 138, "900 K": 182}, "with_a_coefficient_of_at_least_100_microvolt_per_K": {"highest_power_factor_over_relaxation_time_1e10_W_per_m_K2_s": {"300 K": 8.3}, "doping_at_that_power_factor_per_cm3": {"300 K": 3e+20}, "seebeck_coefficient_at_that_power_factor_microvolt_per_K": {"300 K": 101}}, "gap_of_these_bands_eV": 2.45}, "structure": {"cell": {"a": 12.183, "b": 5.52, "c": 5.516, "beta": 116.53}, "sites": [["Cu", "4c", 0.1179, 0, 0.8519], ["Al", "4c", 0.1227, 0.4793, 0.3787], ["Se", "2a", 0, 0.7332, 0], ["Se", "4c", 0.2502, 0.7341, 0.7502], ["S", "2b", 0, 0.2471, 0.5]], "relaxed_in": "r²SCAN", "starting_structure": "a calculated one from the Open Quantum Materials Database"}, "ground_state": {"method": "r²SCAN", "program": "dft", "energy_above_hull_meV_per_atom": 4, "magnetic_order": "none"}, "notes_on_the_results": {"notes": ["The bands are r²SCAN's, corrected by a fit to HSE06's own levels at 47 k-points. Near the edges the fit misses a point that is left out of it by about 5 meV, on average.", "The bands have a gap of 2.45 eV, against a gap of 1.66 eV in r²SCAN with spin–orbit coupling.", "Within 0.3 eV of their top, the valence bands have maxima at Γ (one valley), at Γ (one valley, 0.14 eV lower) and at Γ (one valley, 0.26 eV lower). Near the valence band's top the fit misses one of HSE06's own levels by 26 meV, so a valley there may be only the fit's, and the holes' masses and coefficients may be well off.", "The highest power factor is sought among the dopings of 10¹⁷ to 10²¹ per cm³ that give the coefficient the carriers' own sign, and leave the Fermi level within 0.5 eV of the gap. At 300, 600 and 900 K it is still rising at one of those limits. At 300 K its coefficient is under 100 μV/K in size, so the carriers' own conduction of heat would leave a poor thermoelectric."], "on_the_method": {"known_error": "In our only tests with gaps over 1 eV in r²SCAN, on three oxides and TiCoSb, whose gaps reach 2.2 eV, it fell short of all 14 measured coefficients, typically by a third."}}, "run_times": {"this_property": ["r²SCAN+SOC single point with band energies, 6 runs (8 atoms, 60 k-points): from 13 s (bands at 22 k-points) to 36 s (bands at 135 k-points) on 16 vCPUs (AMD EPYC), summing to 2.2 min.", "Gaussian-process model of a hybrid's correction to the bands, 3 runs: 2 s each on 4 vCPUs (AMD EPYC), summing to 6 s.", "HSE06+SOC single point with band energies, 2 runs (8 atoms, 24 k-points, light settings): 2.2 min (bands at 17 k-points) and 3.1 min (bands at 21 k-points) on 16 vCPUs (AMD EPYC).", "BoltzTraP2, band interpolation and Boltzmann transport (8 atoms, 12 bands, 304 irreducible k-points): 7 s on 4 vCPUs (AMD EPYC).", "BoltzTraP2, band interpolation and search for valleys (8 atoms, 12 bands, 304 irreducible k-points): 5 s on 4 vCPUs (AMD EPYC).", "Together these used 2.0 vCPU-hours."]}}